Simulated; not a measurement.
{"formula": "Y6WO12", "space_group": "R-3", "property": "point defect", "of": {"defect": "N on O's site", "site": ["O", "18f", 0.0374, 0.1824, 0.8878]}, "method": {"name": "r²SCAN supercell at one k-point, searched from several starting structures in PBEsol, relaxed in VASP, given its energies by single points in our DFT code, corrected for its size, and set against HSE06's band edges", "program": "VASP 6.6.1 for the supercells' structures, with our DFT code for their energies, our DFT code for the band edges and the permittivity, and pydefect 0.10.1 for the correction", "known_error": "Twenty-four acceptors' levels were 0.26 eV from measured ones on average, and mostly too deep; formation energies were 0.5 eV off for Schottky and Frenkel pairs, nearly all in halides, and a like calculation of neutral oxygen vacancies was 0.8 eV off. All those tests but the oxygen vacancies' had VASP's energies for the supercells, and not our DFT code's. The cells weren't relaxed again in our DFT code, which would usually change the energies only slightly. A capture's relaxation and emission peak are more sensitive to that."}, "notes": ["The remaining notes are on the crystal's structure and ground state.", "In a wide-gap oxide of Ti, V, Nb, Ta, Mo or W, the gap in r²SCAN is typically 0 to 15% below the measured edge of absorption, by our tests."], "caution": "Some of these results are doubtful; see the notes after them.", "values": {"host_band_gap_eV": 4.53, "stable_charges": null, "transition_levels": [{"charges": "+3/+2", "above_valence_band_eV": null, "below_conduction_band_eV": null}, {"charges": "+2/+1", "above_valence_band_eV": null, "below_conduction_band_eV": null}, {"charges": "+1/-1", "above_valence_band_eV": null, "below_conduction_band_eV": null}], "formation_energy_with_fermi_level_at_valence_band_top_eV": {"+3": null, "+2": null, "+1": null, "0": 2.68, "-1": 4.02}, "formation_energy_with_fermi_level_in_mid_gap_eV": 1.76, "growth_for_these_energies": {"favours_the_defect": "most", "chemical_potentials_from_elements_at_0_K_eV": {"N": -1.03, "O": -3.62}, "in_equilibrium_with": ["N₂ gas at 1000 K and 1 bar", "elemental W", "solid Y₂O₃ from the Materials Project"]}, "unpaired_electrons": {"+3": null, "+2": null, "+1": 0, "-1": 0}, "capture_of_a_carrier": {"charge_before": 0, "captures": "electron", "zero_phonon_line_eV": 3.2, "relaxation_energy_eV": 1.43, "mean_phonon_energy_meV": 56, "huang_rhys_factor": 25.6, "classical_barrier_to_nonradiative_capture_eV": 0.54, "emission_peak_if_radiative_eV": 1.76, "emission_width_at_300_K_eV": 0.75}}, "structure": {"cell": {"a": 9.762, "c": 9.324}, "sites": [["Y", "18f", 0.0419, 0.2545, 0.6439], ["W", "3a", 0, 0, 0], ["O", "18f", 0.0318, 0.2234, 0.4002], ["O", "18f", 0.0374, 0.1824, 0.8878]], "relaxed_in": "r²SCAN", "starting_structure": "a measured one from the Crystallography Open Database"}, "ground_state": {"method": "r²SCAN", "program": "our DFT code", "energy_above_hull_meV_per_atom": 0, "magnetic_order": "none"}, "notes_on_the_results": {"notes": ["Charges from +3 to −1 were calculated, in a supercell of 76 atoms whose images lie 9.8 Å apart. There, at one mean-value k-point, away from Γ, VASP relaxed 16 defect structures with PBEsol, and then, with r²SCAN, the best at each charge that the defect held. A relaxation stops, often at its first step in the second functional, once it is predicted to gain under 4 meV more in the first or 8 meV in the second, and that gain is counted. One that runs out of steps may have up to 50 meV left. The size correction (after Kumagai and Oba) uses a static permittivity of 17 to 25 by axis. Of two sites it is on the one that is lowest at a charge of −1, by 1.51 eV in PBEsol. Its other charges were started only there, and on another site its levels may differ.", "Aligned by the mean electrostatic potential, HSE06's valence-band top lies 0.75 eV below r²SCAN's, and its conduction-band bottom 0.39 eV above r²SCAN's, whose gap is 3.39 eV with the supercell's settings. These values leave out spin–orbit coupling, which narrows the ground state's gap by 0.09 eV. Unless it is said below, a deep level stays put while those edges move, so its depth changes by that edge's shift.", "The formation energies and levels are from single points in our DFT code with r²SCAN, at the same k-point, on the structures that VASP relaxed: the perfect cell's and the defect's at charges of +3, +2, +1, 0 and −1, and also as the trapped hole distorts it. The elements' energies are our DFT code's too, as the chemical potentials are. The structures, the spins, the orbitals that decide which states count and the relaxation that follows a capture are VASP's. So are r²SCAN's own gap and band edges above, and the energy by which the perfect crystal traps a carrier, which therefore compares only roughly with the energies here.", "At a charge of −1, it has 1 W at 1.80 Å and 2 Y at 2.37 to 2.46 Å, where O had 1 W at 1.94 Å and 2 Y at 2.37 to 2.42 Å. At a charge of +2, with one unpaired electron and 61% of the atoms' spin on one N, it has 1 O at 1.36 Å, 1 W at 2.02 Å and 1 Y at 2.35 Å, where O had 1 W at 1.94 Å and 2 Y at 2.37 to 2.42 Å (of which 1 Y is now 3.66 Å away), and lies 1.4 Å off the site. At a charge of +3, it has 2 O at 1.40 to 1.49 Å, 1 W at 1.98 Å and 1 Y at 2.45 Å, where O had 1 W at 1.94 Å and 2 Y at 2.37 to 2.42 Å (of which 1 Y is now 3.94 Å away), and lies 1.5 Å off the site.", "At a charge of +1 it or the atoms near it can rearrange, but the best such structure that was found misses being stable by 0.42 eV where it comes nearest: it has 1 O at 1.54 Å, 1 W at 1.92 Å and 1 Y at 2.36 Å, where O had 1 W at 1.94 Å and 2 Y at 2.37 to 2.42 Å (of which 1 Y is now 2.84 Å away), and lies 0.5 Å off the site.", "At a charge of 0 the defect can capture an electron from the conduction-band bottom, which frees 3.20 eV. The atoms then move, by 3.3 amu^½ Å in mass-weighted distance, and give 1.43 eV to phonons, so the emission peaks at 1.76 eV. Of that relaxation, 0.36 eV is the correction for the cell's size, mostly for the ions' polarisation beyond it. The motion and its forces are only those within the cell. By the forces that set off that motion, the phonons' mean energy is 56 meV, and so the Huang–Rhys factor is 26. That makes the band 0.67 eV wide at half its height in the cold, and 0.75 eV at 300 K. The two states' parabolas cross 0.54 eV up, which is the classical barrier to capture without light. Any error in HSE06's gap passes into these energies. This capture is at the level (0/−1), 1.34 eV above the valence-band top and 3.20 eV below the conduction-band bottom. That isn't among the levels above, since the state at a charge of 0 misses being stable by 0.24 eV where it comes nearest. In that state, with one unpaired electron and 60% of the atoms' spin on one N, it has 1 W at 1.94 Å and 2 Y at 2.40 to 2.52 Å, where O had 1 W at 1.94 Å and 2 Y at 2.37 to 2.42 Å. Stiff modes rule the phonons' mean energy, so the Huang–Rhys factor is a lower bound. The electron is taken from its band's edge, though by this method it first traps itself in this crystal, by 0.87 eV, which would lower the zero-phonon line by as much. In our tests in GaN, this method's emission peaks were 0.15 to 0.9 eV too low.", "The closed shell at a charge of +1 came out unstable beside a stable open one, from whose structure it wasn't started. So a lower form or spin of it may have been missed, and its energy and levels aren't settled.", "These numbers aren't settled, and are only for information. With the Fermi level at the valence-band top, the formation energy came out at 1.28 eV at a charge of +1.", "N₂ and O₂ are taken as no richer than at 1000 K and 1 bar, and all else is at 0 K. With the Fermi level near enough to the valence-band top, or less than 0.51 eV below the conduction-band bottom, its energy is below zero, so it would form until it had pushed the Fermi level back.", "By this method, the last hole at a charge of +3 is bound hardly more deeply, if at all, than one that traps itself in the perfect crystal, which gains 0.74 eV with its self-interaction avoided. So it may belong or pass to the host, and that charge may not be stable. Only the nearest neighbours are listed, so longer bonds may be left out. In such a compound of W, HSE06's gap may be too wide as well as too narrow, and the levels' depths err with it. The edges' error also passes into the formation energies of charged states, and of those with a shallow or localised carrier.", "With two or more holes, this defect may have a lower structure than the search found, since the atoms around it can then bond or move in more ways than were tried. So the values that this is likeliest to change aren't given, and the others are for the structures that were found."]}, "run_times": {"this_property": ["Our DFT code, r²SCAN single point, 8 runs: from 8 s (19 atoms, 54 k-points) to 91 s (76 atoms, 1 k-point) on 4 vCPUs (Intel Xeon), summing to 6.9 min.", "Our DFT code, HSE06 single point with band energies (19 atoms, 3×3×3 k-mesh, bands at 4 k-points): 59 s on 16 vCPUs (AMD EPYC).", "Our DFT code, r²SCAN single point with band energies, 2 runs (19 atoms, 100 k-points): 9 s (bands at 14 k-points) and 12 s (bands at 4 k-points) on 4 vCPUs.", "Our DFT code, r²SCAN DFPT Γ-point phonons, permittivity and Born charges with their ground state (19 atoms, 54 k-points, further k-points of its own for the field's response): 30 s on 16 vCPUs (AMD EPYC).", "pydefect, finite-size charge corrections, 29 runs: 2 to 3 s each on 4 vCPUs, summing to 66 s.", "Its runs, timed or not, include those on the perfect crystal, and any on an element, but not those behind its hull of competing phases."]}}